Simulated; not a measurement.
{"title": "Diffusion of Bi through Mo₃Al, by Mo vacancies", "series": ["Bi in intermetallic compounds, on a host atom's site", "Guests in Mo₃Al, on the Mo site"], "method": "Plane-wave PAW DFT in our DFT code, in a neutral periodic cell of the ideal crystal, of fixed size, at 0 K, with no zero-point energy or spin–orbit coupling. The learned potentials PET-MAD-S 1.6 and PET-OMat-S 1.0 proposed starting structures, and give none of the values. r²SCAN relaxed them with quicker settings: a 2×2×2 k-mesh, a smearing of 0.2 eV, coarser grids, larger cores for a host's late metals, and plane waves that fade out around 390 eV. r²SCAN's energies are single points at those structures, on a 5×5×5 mesh (interpolated from a coarser one) with that cutoff at 450 eV and a search for lower electronic and magnetic states, and are extrapolated from a smearing of 0.1 eV to none. PBEsol, RPBE and optB86b-vdW gave single points on the coarse mesh, with spin only where r²SCAN has moments and with those structures stretched to each one's own lattice, and take r²SCAN's correction for the mesh.", "search": "As the barrier was high, each potential led a search of its own. In the one that is kept, the potential found 15 forms and tried 135 paths between them. Over both, r²SCAN made 46 relaxations, screened the saddles that could matter by single points, and made 31 climbing-image elastic bands, from bent starts. No saddle's vibrations were calculated. The search allows one vacancy, within 4.7 Å of the guest, and at most one host atom on a wrong site, so it leaves out clusters of vacancies. This is diffusion through the perfect lattice, while in a real film grain boundaries are often much faster.", "definitions": "The migration barrier is the highest saddle of the lowest path found on which the guest can travel without end, over the defect's lowest form. The pair has to travel as a whole, so the vacancy must also get round the guest, or leave it and come back. A binding energy is positive where the two attract. The activation energies are the highest saddle over the lone guest on its site, with and without the cost of making the vacancy, and hold at low temperature while few guests are paired. But where a vacancy costs less than the binding energy, most guests on these sites are paired in equilibrium, so the one with equilibrium vacancies counts from the pair, and equals the migration barrier. Clusters aren't allowed for. A guest that prefers another sort of site has to pay that difference too. A removed host atom goes to a reservoir at either of two limits. Each is where the host meets that pure element (body-centred cubic Mo; face-centred cubic Al) or, if that comes first, where the other element's vacancies cost nothing. Each method has its own limits, which are named as in r²SCAN. These are outer bounds, which ignore antisites, the host's other compounds and any that the guest would form. A relaxation volume is by how much the defect would swell a free crystal, and directions are on the conventional cell's three axes.", "known_errors": "Against measurements, the main method's activation energies with equilibrium vacancies, taken at a pure element's chemical potential or midway between the two and not at these records' narrower limits, were 51% off on average (2.25 eV, and at worst 101% too high, for Mo in MoSi₂) for 10 cases in TiC, ZrC, NbC, NiAl, MoSi₂, TiSi₂, CoSi₂ and TiN, and 9 were too high. That misses our mark for the values. The other functionals erred alike. The cell's size and the search's limits explain a part. The rest, which wasn't tested, is probably that real samples are off stoichiometry, and diffuse by clusters of defects or along boundaries. So diffusion in a real film may be many decades faster. The barrier wasn't checked apart from the other terms. In tests, a final mesh 1.6 times as dense moved 9 barriers by 0.01 eV on average (0.4% of their size, and 0.03 eV at most), and 21 vacancies' formation energies by 0.03 eV on average (1.4% of their size, and 0.13 eV at most). Cells of twice the size moved 14 barriers by 0.09 eV on average (3.0% of their size, and 0.39 eV at most), and 12 vacancies' formation energies by 0.07 eV on average (2.3% of their size, and 0.29 eV at most). VASP in our DFT code's place moved 7 barriers by 0.01 eV on average (0.3% of their size, and 0.02 eV at most), and 4 vacancies' formation energies by 0.01 eV on average (0.3% of their size, and 0.02 eV at most). The search can miss a lower path or form. Of 53 routes that a test searched again, twice as hard and with other potentials, 4 ended with a saddle or a resting form over 0.1 eV lower, and 2 with one that much higher, by up to 23% of the barrier. Binding energies are less sure in proportion. The denser mesh moved 7 of them by 0.03 eV on average (9% of their size, and 0.06 eV at most), and the larger cells moved 10 by 0.04 eV (10%, and 0.14 eV at most).", "doubts": ["Some of these results are doubtful; see the notes after them."], "host": {"name": "Mo₃Al", "structure": "Cr₃Si type (A15)", "space_group": "Pm-3n (223)", "r²SCAN lattice constants, Å": [4.947, 4.947, 4.947], "r²SCAN bulk modulus, GPa": 235, "supercell": "128 sites, at least 13.99 Å from their images", "formation energy, eV per atom": {"r²SCAN": -0.26, "PBEsol": -0.24, "RPBE": -0.23, "optB86b-vdW": -0.23}, "r²SCAN mean Bader charges, e": {"Mo": -0.39, "Al": 1.18}, "r²SCAN chemical potentials, in eV from the pure elements'": {"Mo-rich": {"Mo": 0.0, "Al": -1.03}, "Al-rich": {"Mo": -0.34, "Al": 0.0}}}, "values": {"migration barrier, eV": {"r²SCAN": 4.12, "PBEsol": 4.06, "RPBE": 3.82, "optB86b-vdW": 3.92}, "vacancy's formation energy, eV": {"against pure Mo": {"r²SCAN": 3.36, "PBEsol": 3.35, "RPBE": 3.05, "optB86b-vdW": 3.2}, "Mo-rich": {"r²SCAN": 3.36, "PBEsol": 3.35, "RPBE": 3.05, "optB86b-vdW": 3.2}, "Al-rich": {"r²SCAN": 3.02, "PBEsol": 3.03, "RPBE": 2.74, "optB86b-vdW": 2.9}}, "activation energy with equilibrium vacancies, eV": {"Mo-rich": {"r²SCAN": 5.14, "PBEsol": 5.09, "RPBE": 4.65, "optB86b-vdW": 4.81}, "Al-rich": {"r²SCAN": 4.8, "PBEsol": 4.77, "RPBE": 4.34, "optB86b-vdW": 4.51}}, "binding energy of the lowest pair, eV": {"r²SCAN": 2.34, "PBEsol": 2.31, "RPBE": 2.22, "optB86b-vdW": 2.31}, "activation energy at a fixed concentration of vacancies, eV": {"r²SCAN": 1.78, "PBEsol": 1.75, "RPBE": 1.6, "optB86b-vdW": 1.61}, "r²SCAN binding energy of a pair 4.63 Å apart, partly with the quicker settings, eV": 0.17, "the path's highest hop that moves the guest": {"in which": "an atom of Al moves 3.07 Å and the guest moves 2.44 Å", "its top over the lowest pair, eV": {"r²SCAN": 3.4, "PBEsol": 3.31, "RPBE": 3.16, "optB86b-vdW": 3.25}}, "directions": "That barrier is for travel in all three dimensions.", "agreement": "r²SCAN, PBEsol, RPBE and optB86b-vdW put the migration barrier from 3.82 to 4.12 eV, a spread of 7% of r²SCAN's value."}, "rates": {"about": "Each is log₁₀ of a rate in s⁻¹, as ν exp(−E/kT) with that functional's energy. ν is 4.7 THz, the frequency in a sine-shaped well of the limiting hop's r²SCAN height, length and mass. That leaves out the entropy and the number of equivalent hops, which can add two or more decades, and an error of 0.1 eV is 0.75 decades at 400 °C.", "one pair's passages over the highest saddle": {"100 °C": {"r²SCAN": -43.0, "PBEsol": -42.2, "RPBE": -38.9, "optB86b-vdW": -40.2}, "400 °C": {"r²SCAN": -18.2, "PBEsol": -17.7, "RPBE": -15.9, "optB86b-vdW": -16.6}, "800 °C": {"r²SCAN": -6.7, "PBEsol": -6.4, "RPBE": -5.2, "optB86b-vdW": -5.7}}}, "the lowest form, in r²SCAN": {"form": "The guest is on a site of Mo, 0.47 Å from its centre. Empty site: Mo (2.0 Å from the guest).", "guest's nearest atoms' distances, Å": {"Al": [2.77, 2.77, 3.04, 3.04], "Mo": [2.92, 2.94, 2.94, 2.95, 2.95, 3.26, 3.26, 3.26, 3.26]}, "guest's Bader charge, e": -0.44, "guest's Bader volume, Å³": 24.2, "guest's moment, μB": 0.0, "relaxation volume, Å³": 3.9, "atoms around the guest (x y z from it, Å)": "Al -0.83 0.00 2.64; Al -0.83 0.00 -2.64; Mo 2.92 0.00 0.00; Mo -0.77 2.55 -1.26; Mo -0.77 2.55 1.26; Mo -0.77 -2.55 1.26; Mo -0.77 -2.55 -1.26; Al 1.72 2.51 0.00; Al 1.72 -2.51 0.00; Mo 1.71 1.25 -2.48; Mo 1.71 1.25 2.48; Mo 1.71 -1.25 2.48; Mo 1.71 -1.25 -2.48"}, "the highest saddle, in r²SCAN": {"on a hop in which": "an atom of Mo moves 3.05 Å", "that atom's nearest atoms' distances, Å": {"Mo": [2.39, 2.47, 2.66], "Al": [2.48, 2.57], "Bi": [2.96]}, "guest's nearest atoms' distances, Å": {"Al": [2.8, 2.85, 3.0, 3.01], "Mo": [2.83, 2.95, 2.96, 2.98, 2.98, 3.03, 3.21, 3.22, 3.22, 3.23]}, "guest's Bader charge, e": -0.48, "guest's Bader volume, Å³": 23.1, "guest's moment, μB": 0.0, "relaxation volume, Å³": 8.6, "atoms around the guest (x y z from it, Å)": "Al -0.94 -0.01 2.64; Mo 2.83 0.00 0.00; Al -0.77 -0.04 -2.74; Mo -0.88 -2.51 -1.27; Mo -2.64 0.71 -1.15; Mo -0.90 2.55 1.25; Mo -0.87 -2.55 1.27; Al 1.62 -2.52 0.01; Al 1.64 2.53 0.02; Mo -0.80 2.64 -1.24; Mo 1.60 1.25 2.49; Mo 1.60 -1.25 2.50; Mo 1.64 -1.25 -2.48; Mo 1.64 1.27 -2.47"}, "path": {"about": "Energies here are r²SCAN's with the quicker settings, over form A, which is the lowest with the final ones. These hops can be repeated without end, and each round advances the guest by 2.47 Å along [0 0 1] on average.", "forms": {"A": {"energy, eV": 0.0, "form": "The guest is on a site of Mo, 0.47 Å from its centre. Empty site: Mo (2.0 Å from the guest)."}, "B": {"energy, eV": 2.25, "form": "The guest is on a site of Mo, 0.04 Å from its centre. Empty site: Mo (4.6 Å from the guest)."}, "C": {"energy, eV": 0.81, "form": "The guest is on a site of Al, 0.2 Å from its centre. Empty or shared site: Mo (2.6 Å from the guest). An atom of Al (3.0 Å from the guest) stands on a site of Mo."}, "D": {"energy, eV": 0.57, "form": "The guest is on a site of Al, 0.28 Å from its centre. Empty or shared site: Mo (2.5 Å from the guest). An atom of Al (2.9 Å from the guest) stands on a site of Mo."}, "E": {"energy, eV": 1.59, "form": "The guest is on a site of Mo, 0.09 Å from its centre. Empty site: Mo (2.9 Å from the guest)."}}, "hops": [{"from": "A", "to": "B", "in which": "an atom of Mo moves 3.05 Å", "top, eV": 4.09}, {"from": "B", "to": "C", "in which": "an atom of Al moves 2.78 Å and the guest moves 2.53 Å", "top, eV": 2.98}, {"from": "C", "to": "D", "in which": "an atom of Mo moves 2.44 Å", "top, eV": 2.51}, {"from": "D", "to": "E", "in which": "an atom of Al moves 3.07 Å and the guest moves 2.44 Å", "top, eV": 3.38}, {"from": "E", "to": "E", "in which": "the guest moves 2.84 Å", "top, eV": 2.61}, {"from": "E", "to": "D", "in which": "an atom of Al moves 3.07 Å and the guest moves 2.44 Å", "top, eV": 3.38}, {"from": "D", "to": "C", "in which": "an atom of Mo moves 2.44 Å", "top, eV": 2.51}, {"from": "C", "to": "B", "in which": "an atom of Al moves 2.78 Å and the guest moves 2.53 Å", "top, eV": 2.98}, {"from": "B", "to": "A", "in which": "an atom of Mo moves 3.05 Å", "top, eV": 4.09}]}, "notes_on_the_results": {"doubts": ["A host atom's hop limits the path, and atoms can take wrong sites well under its top. Cycles with two host atoms on wrong sites weren't tried, so the barrier is an upper bound."]}, "run_times": ["r²SCAN relaxation of the perfect supercell, in our DFT code (128 atoms): 73 s on 16 vCPUs (AMD EPYC).", "r²SCAN single points at the full cutoff, on the fine mesh with a search for lower electronic states, and on the coarse mesh, in our DFT code, 6 runs (127 to 128 atoms): 38 to 54 s each on one H100.", "single points in PBEsol, RPBE, optB86b-vdW, in our DFT code, 4 runs (127 to 128 atoms): 11 to 22 s each on one H100.", "relaxations of a reference crystal or molecule in each functional, in our DFT code, 8 runs (1 to 8 atoms): 5 to 60 s each on 8 vCPUs (AMD EPYC).", "a search for forms and paths with the learned potential PET-MAD-S 1.6, which only proposes structures (127 atoms): 1,426 s on 8 vCPUs (AMD EPYC).", "a stretch of the search for the lowest path, which is many r²SCAN relaxations and elastic bands, in our DFT code, 2 runs (127 atoms): 413 to 515 s each on one H100.", "a search for forms and paths with the learned potential PET-OMat-S 1.0, which only proposes structures (127 atoms): 1,137 s on 8 vCPUs (Intel Xeon).", "a search for single sites' forms with the learned potential PET-MAD-S 1.6, which only proposes structures, 2 runs (127 to 128 atoms): 61 to 300 s each on 4 vCPUs (AMD EPYC, Intel Xeon).", "r²SCAN relaxations of one site, in our DFT code, 2 runs (127 to 128 atoms): 158 to 239 s each on 8 vCPUs (AMD EPYC, AMD EPYC 9755)."]}